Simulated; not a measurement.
{"material": "amorphous SiO₂/largely crystalline HfO₂ with an oxide layer of 50% Be and 50% Y", "family": "dipole layers between amorphous silica and largely crystalline hafnia", "design": {"dopant": "Be", "codopant": "Y", "share": 50}, "added_cations_1e14_per_cm2": {"Be": 3.63, "Y": 3.63}, "method": "Learned potentials made this structure. NEP89 quenched the two films, and PET-MAD relaxed them, and then, with every mass set to 25 u, melted the middle of the stack at 5000 K, held it at 3200 K for 4.5 ps, cooled it to 1400 K in 9 ps and then to 100 K, and relaxed it. r²SCAN at 500 eV (PAW, Γ point, dipole correction) then relaxed it for up to 12 steps, towards 0.12 eV/Å. Atoms tagged 0 stayed where the potentials put them, and those tagged 2 moved as one body. The undoped stacks' and crystalline oxides' values were calculated beforehand in the DFT code, with the same PAW files. A threshold shift is the vacuum step of a blank, which is the same stack with a layer of HfO₂, less this stack's.", "check_against_measurements": "This method missed its check: for six elements, differences between mean shifts were 0.32 V off, where 0.25 was allowed and predicting no change gives 0.44. That supports a large change's direction, and not its size. The other quantities are unchecked. No measured shift was compared for Be. Measured with Y alone, in other stacks: −0.14 V for 0.1 nm of its oxide, and −0.22 V for 0.7 nm (Zheng et al., IEEE Transactions on Electron Devices, 2022).", "limits": "There is no silicon channel, gate metal or fixed charge, and the layer was put at the interface by hand. The potentials have no explicit long-range electrostatics. PET-MAD's energies favour large dipoles more than r²SCAN's do, so it probably exaggerates differences between layers. The slab's free faces can set its gap. The melt's height is fixed by an assumed volume for each oxide, which the added thickness mostly repeats.", "note": "This is one small glass. Its step scatters from glass to glass by 0.6 to 1.2 V, depending on the layer, so only the mean of many is a prediction. A state's shares are as the DFT code divides it among the atoms, and another division would give other shares.", "zero_of_the_shifts": "The blank only adds HfO₂ to HfO₂, which should shift nothing, yet its vacuum step lies 0.26 ± 0.05 V from that of the stack with no layer, for an unknown cause. So the zero of these shifts is unsure by about that much, and those from the blank were mostly more negative than the measured ones. This layer's mean shift is negative from the blank and positive from the stack with no layer, so the calculation doesn't show which way it moves a threshold.", "threshold_shift_of_all_cells_V": {"mean": -0.148, "standard_error": 0.07, "cells": 128, "mean_from_the_stack_with_no_layer": 0.117}, "r2SCAN": {"vacuum_step_hafnia_less_silica_eV": -0.667, "slab_gap_eV": 4.397, "highest_filled_state_shares": {"O": 0.93, "Si": 0.02, "Hf": 0.01, "Be": 0.02, "Y": 0.02}, "lowest_empty_state_shares": {"O": 0.42, "Si": 0.02, "Hf": 0.55, "Be": 0.0, "Y": 0.01}, "threshold_shift_V": -0.755, "largest_force_left_eV_per_angstrom": 0.223, "dopants": {"Be": {"effective_coordination_number": 3.13, "oxygen_bond_angstrom": 1.562, "share_of_its_oxygens_on_Si": 0.58, "share_of_its_oxygens_on_Hf": 0.25}, "Y": {"effective_coordination_number": 4.43, "oxygen_bond_angstrom": 2.219, "share_of_its_oxygens_on_Si": 0.44, "share_of_its_oxygens_on_Hf": 0.5}}, "Si_O_Si_bridges": 42, "oxygens_on_one_Si": 11, "O_O_bonds": 0}, "structure_from_the_learned_potentials": {"cell_angstrom": [10.5, 10.5, 28.0], "elements": "O O Si O O O O O O Si Si O Si Si Si O O O Si O O O Si O O O Si Si O O Si O O O Si O Si O O Si O O O O O Si O Si O Si Si O O Si Si Si O O O O O Si O O O O Si Si O O O O Hf Hf O Hf O O Hf O Hf O O Hf Hf O Hf O Hf O O O O O O Hf O O O O O Hf O Hf O O Hf Hf O O Hf O O O O O O O O O Hf O O O O Hf O O Hf Hf Hf O O Hf O Hf Hf O O O O O Hf O O Be O O O O Y O O Be Be O O Be Y O Y Y", "tags": "100001000111110101000100000111101001000111011101100111001001000100101010111212121111222121222211111122111121212122212122121122121111222222221122111111111111111111", "positions_angstrom": [[5.387, 4.694, 10.144], [2.27, 1.735, 8.372], [4.449, 5.534, 6.174], [8.019, 7.15, 5.182], [8.524, 3.012, 6.406], [8.579, 4.75, 10.785], [5.318, 6.712, 5.434], [0.569, 9.319, 8.622], [6.514, 10.289, 7.672], [2.724, 0.695, 9.58], [8.708, 6.356, 11.275], [5.82, 8.766, 9.718], [1.452, 3.76, 12.005], [4.084, 1.993, 11.695], [6.81, 8.898, 8.49], [10.414, 0.355, 12.719], [5.598, 1.404, 5.809], [8.337, 9.044, 9.104], [6.651, 0.181, 6.074], [6.735, 7.722, 7.38], [9.37, 0.597, 7.825], [1.629, 0.518, 10.709], [8.494, 4.187, 7.519], [1.124, 5.967, 8.297], [9.398, 8.479, 6.873], [2.342, 7.92, 7.151], [1.857, 1.486, 6.784], [9.571, 3.648, 10.168], [3.043, 1.392, 15.385], [8.922, 4.904, 14.635], [9.694, 1.752, 12.459], [7.057, 4.287, 8.219], [3.904, 3.596, 14.245], [2.818, 5.676, 6.08], [5.484, 4.293, 8.564], [4.112, 1.138, 10.354], [4.62, 2.615, 6.307], [8.17, 0.663, 5.637], [8.886, 5.684, 7.103], [6.098, 8.19, 11.218], [6.653, 4.87, 12.848], [7.276, 7.062, 10.925], [1.88, 10.378, 6.552], [4.577, 7.621, 11.603], [0.668, 4.366, 10.595], [0.942, 6.056, 9.901], [4.791, 5.529, 7.77], [3.405, 5.043, 13.75], [6.246, 9.248, 12.391], [1.972, 9.331, 7.786], [1.638, 6.504, 6.831], [9.518, 2.209, 10.853], [10.388, 2.284, 15.645], [5.585, 4.482, 11.76], [9.27, 1.555, 6.502], [6.573, 7.714, 5.76], [10.045, 6.747, 10.313], [0.367, 1.914, 6.225], [4.869, 4.063, 5.575], [1.711, 2.707, 17.893], [4.868, 2.918, 7.908], [9.285, 6.987, 6.22], [3.149, 9.836, 8.778], [5.402, 2.877, 11.878], [9.59, 3.572, 8.547], [6.321, 9.27, 5.287], [4.265, 2.027, 14.574], [9.541, 9.507, 8.129], [2.766, 2.97, 11.59], [3.066, 2.214, 5.987], [2.272, 6.422, 10.655], [0.346, 6.641, 5.829], [4.954, 4.571, 18.662], [8.247, 4.375, 18.575], [10.212, 0.374, 19.175], [3.148, 0.66, 21.281], [6.673, 0.435, 19.16], [8.398, 9.752, 20.802], [5.062, 9.477, 18.662], [6.647, 7.347, 22.815], [10.287, 1.645, 17.47], [9.905, 3.236, 18.629], [10.184, 5.758, 19.16], [6.499, 1.838, 17.511], [10.148, 5.908, 21.292], [3.144, 4.533, 22.766], [8.402, 3.243, 22.389], [6.646, 5.748, 19.088], [4.9, 8.494, 22.386], [5.008, 5.879, 17.096], [1.4, 7.024, 21.0], [4.897, 1.778, 20.995], [4.899, 7.026, 20.997], [3.146, 9.784, 22.749], [8.485, 5.891, 17.253], [8.438, 9.703, 18.667], [0.868, 5.343, 16.835], [3.307, 8.828, 15.195], [7.625, 3.372, 16.763], [10.195, 8.413, 18.758], [10.147, 7.346, 22.815], [3.148, 5.907, 21.292], [3.092, 0.346, 19.144], [1.212, 4.487, 18.672], [4.964, 0.424, 17.276], [1.332, 0.143, 17.077], [6.647, 5.91, 21.289], [3.165, 1.427, 17.399], [10.152, 2.093, 22.809], [1.563, 7.968, 17.0], [8.398, 8.497, 22.387], [6.778, 8.381, 18.875], [8.403, 4.502, 20.809], [1.402, 1.777, 20.99], [1.394, 9.749, 20.802], [5.736, 1.992, 15.205], [6.65, 9.789, 22.758], [3.366, 8.324, 18.591], [4.904, 9.75, 20.803], [10.153, 4.536, 22.766], [1.525, 9.348, 18.683], [3.148, 2.09, 22.815], [6.599, 3.186, 19.027], [5.278, 8.393, 16.831], [4.894, 4.5, 20.81], [4.898, 3.243, 22.39], [7.473, 7.149, 15.064], [6.649, 4.536, 22.76], [3.554, 7.396, 16.585], [6.779, 7.062, 17.25], [10.185, 7.063, 17.252], [3.074, 5.309, 19.072], [8.397, 7.026, 20.998], [10.15, 0.658, 21.282], [6.648, 2.096, 22.811], [1.398, 8.493, 22.387], [6.648, 0.661, 21.284], [3.151, 7.344, 22.818], [10.148, 9.787, 22.757], [8.4, 1.777, 20.996], [10.098, 7.969, 15.304], [4.506, 2.941, 17.593], [1.401, 3.242, 22.388], [1.398, 4.498, 20.807], [4.114, 1.153, 13.114], [8.563, 8.139, 15.449], [0.349, 2.956, 12.843], [2.078, 9.489, 12.937], [8.394, 2.061, 13.277], [3.392, 6.186, 14.813], [7.366, 3.429, 14.479], [1.834, 4.858, 13.175], [9.067, 6.631, 12.776], [3.621, 6.513, 11.292], [1.215, 10.366, 12.02], [4.146, 5.266, 12.27], [8.372, 8.512, 16.96], [8.344, 6.244, 14.088], [0.308, 4.206, 14.998], [8.385, 0.786, 17.319], [4.2, 9.233, 13.26], [1.233, 9.452, 14.994]]}, "structure_after_r2SCAN": {"cell_angstrom": [10.5, 10.5, 28.0], "elements": "O O Si O O O O O O Si Si O Si Si Si O O O Si O O O Si O O O Si Si O O Si O O O Si O Si O O Si O O O O O Si O Si O Si Si O O Si Si Si O O O O O Si O O O O Si Si O O O O Hf Hf O Hf O O Hf O Hf O O Hf Hf O Hf O Hf O O O O O O Hf O O O O O Hf O Hf O O Hf Hf O O Hf O O O O O O O O O Hf O O O O Hf O O Hf Hf Hf O O Hf O Hf Hf O O O O O Hf O O Be O O O O Y O O Be Be O O Be Y O Y Y", "tags": "100001000111110101000100000111101001000111011101100111001001000100101010111212121111222121222211111122111121212122212122121122121111222222221122111111111111111111", "positions_angstrom": [[5.366, 4.637, 10.162], [2.27, 1.735, 8.372], [4.449, 5.534, 6.174], [8.019, 7.15, 5.182], [8.524, 3.012, 6.406], [8.533, 4.565, 10.789], [5.318, 6.712, 5.434], [0.569, 9.319, 8.622], [6.514, 10.289, 7.672], [2.809, 0.715, 9.545], [8.611, 6.209, 11.179], [5.809, 8.777, 9.706], [1.445, 3.505, 11.864], [4.17, 1.931, 11.566], [6.81, 8.898, 8.49], [10.414, 0.037, 12.494], [5.598, 1.404, 5.809], [8.338, 9.046, 9.101], [6.651, 0.181, 6.074], [6.735, 7.722, 7.38], [9.37, 0.597, 7.825], [1.787, 0.542, 10.738], [8.494, 4.187, 7.519], [1.124, 5.967, 8.297], [9.398, 8.479, 6.873], [2.342, 7.92, 7.151], [1.857, 1.486, 6.784], [9.552, 3.511, 10.146], [2.946, 1.074, 15.099], [8.797, 4.646, 14.378], [9.705, 1.438, 12.221], [7.057, 4.287, 8.219], [3.789, 3.352, 14.13], [2.818, 5.676, 6.08], [5.484, 4.293, 8.564], [4.256, 1.174, 10.17], [4.62, 2.615, 6.307], [8.17, 0.663, 5.637], [8.886, 5.684, 7.103], [6.06, 8.046, 11.146], [6.684, 4.822, 12.879], [7.192, 6.897, 10.72], [1.88, 10.378, 6.552], [4.54, 7.474, 11.476], [0.637, 4.209, 10.53], [0.905, 5.932, 9.896], [4.791, 5.529, 7.77], [3.265, 4.796, 13.685], [6.228, 9.011, 12.393], [1.972, 9.331, 7.786], [1.638, 6.504, 6.831], [9.571, 2.003, 10.646], [9.771, 2.208, 15.355], [5.604, 4.436, 11.791], [9.27, 1.555, 6.502], [6.573, 7.714, 5.76], [9.982, 6.58, 10.27], [0.367, 1.914, 6.225], [4.869, 4.063, 5.575], [1.417, 2.516, 17.37], [4.868, 2.918, 7.908], [9.285, 6.987, 6.22], [3.149, 9.836, 8.778], [5.457, 2.828, 11.895], [9.59, 3.572, 8.547], [6.321, 9.27, 5.287], [4.187, 1.79, 14.394], [9.541, 9.507, 8.129], [2.848, 2.909, 11.429], [3.066, 2.214, 5.987], [2.219, 6.257, 10.682], [0.346, 6.641, 5.829], [4.703, 4.289, 18.423], [8.009, 4.1, 18.378], [9.976, 0.135, 18.879], [2.888, 0.393, 21.024], [6.419, 0.158, 18.914], [8.138, 9.485, 20.545], [4.835, 9.191, 18.424], [6.387, 7.08, 22.558], [9.988, 1.411, 17.152], [9.685, 2.94, 18.42], [9.941, 5.475, 18.922], [6.229, 1.563, 17.334], [9.888, 5.641, 21.035], [2.884, 4.266, 22.509], [8.142, 2.976, 22.131], [6.395, 5.468, 18.843], [4.64, 8.228, 22.129], [4.774, 5.59, 16.873], [1.14, 6.757, 20.743], [4.637, 1.511, 20.738], [4.639, 6.759, 20.74], [2.886, 9.517, 22.492], [8.252, 5.602, 17.048], [8.185, 9.412, 18.394], [0.643, 5.135, 16.642], [3.091, 8.471, 15.029], [7.426, 3.077, 16.644], [9.915, 8.161, 18.55], [9.887, 7.079, 22.558], [2.888, 5.64, 21.035], [2.753, 0.149, 18.874], [0.952, 4.197, 18.422], [4.696, 0.148, 17.049], [1.029, -0.083, 16.728], [6.387, 5.643, 21.032], [2.893, 1.165, 17.118], [9.892, 1.826, 22.552], [1.289, 7.745, 16.81], [8.138, 8.23, 22.13], [6.554, 8.107, 18.631], [8.143, 4.235, 20.552], [1.142, 1.51, 20.733], [1.134, 9.482, 20.545], [5.648, 1.716, 15.035], [6.39, 9.522, 22.501], [3.093, 8.114, 18.402], [4.644, 9.483, 20.546], [9.893, 4.269, 22.509], [1.222, 9.149, 18.427], [2.888, 1.823, 22.558], [6.324, 2.91, 18.836], [5.022, 8.099, 16.641], [4.634, 4.233, 20.552], [4.638, 2.976, 22.133], [7.161, 6.784, 14.868], [6.389, 4.269, 22.503], [3.286, 7.105, 16.482], [6.539, 6.761, 16.984], [9.923, 6.809, 17.039], [2.817, 5.042, 18.803], [8.137, 6.76, 20.741], [9.89, 0.391, 21.025], [6.388, 1.829, 22.554], [1.138, 8.226, 22.13], [6.388, 0.394, 21.026], [2.891, 7.077, 22.561], [9.888, 9.52, 22.5], [8.14, 1.51, 20.738], [9.867, 7.621, 15.071], [4.238, 2.658, 17.356], [1.141, 2.975, 22.131], [1.138, 4.231, 20.55], [4.125, 0.983, 12.901], [8.32, 7.735, 15.166], [0.374, 2.624, 12.674], [2.082, 9.197, 12.731], [8.314, 1.662, 12.901], [3.04, 5.838, 14.814], [7.568, 2.909, 14.429], [1.741, 4.621, 13.018], [8.822, 6.513, 12.693], [3.578, 6.359, 11.287], [1.283, 10.165, 11.878], [4.139, 5.167, 12.316], [8.136, 8.216, 16.681], [7.851, 5.807, 13.746], [0.181, 4.044, 14.81], [8.111, 0.493, 17.05], [4.161, 9.064, 13.23], [1.023, 9.04, 14.723]]}, "run_times": ["melt and quench of 2 cells with the learned potential PET-MAD, 64 runs (162 atoms): 2,547 to 5,842 s each on 4 vCPUs (AMD EPYC, Intel Xeon).", "r²SCAN relaxation, 128 runs (162 atoms): 96 to 943 s each on 16 vCPUs (AMD EPYC, Intel Xeon).", "HSE06 single point, 4 runs (162 atoms): 410 to 901 s each on 16 vCPUs (AMD EPYC, Intel Xeon)."]}